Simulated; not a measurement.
{"series": "Loss of I from ScIₙ as a radical, in the gas", "what_changes": "the number of ligands, n", "about": "These values are gathered from the members' own records, and the series may have further members that aren't given here. A pair of members is compared in the methods that have both. The methods disagree on it if two put it in opposite orders, each by more than any stated margin, and it's otherwise too close to tell if one is within that margin. Signs are counted likewise. A percentage is null where the mean size is within the margin. Agreement between methods doesn't show that they're right.", "quantities": [{"quantity": "the reaction's enthalpy at 298 K, in kJ/mol", "methods_and_checks": ["Single points, in Gaussian bases, on PBE0-D3(BJ) structures, with shared vibrational and spin–orbit terms. CCSD(T) is in a triple-zeta basis, with MP2's correction to quadruple zeta. A member may never have been made. The check that follows covers only the members that are marked as within it. On 30 measured transition metals' bond enthalpies (nearly all to F, Cl or methyl, and none of them to Zr or Hf), ωB97M-V is off by a mean of 18 kJ/mol (4.8%), and passes the marks that were set beforehand."], "members": [{"member": "ScI2", "note": "In ωB97M-V, ScI is a mixture of spins (⟨S²⟩ is 0.50, against 0.00 for a pure singlet), and its energy isn't corrected for that. The methods disagree on the spin of ScI: the triplet is lower in PBE0-D3(BJ) and r²SCAN-D4 and ωB97M(2). Every value is for the singlet. The DFT code warned of ScI2 in CCSD(T) (reference not lowest), so that method's value is less sure.", "ωB97M-V": 344.6, "PBE0-D3(BJ)": 362.2, "r²SCAN-D4": 359.9, "ωB97M(2)": 365.7, "CCSD(T)": 362.0}, {"member": "ScI", "note": "In ωB97M-V, ScI is a mixture of spins (⟨S²⟩ is 0.50, against 0.00 for a pure singlet), and its energy isn't corrected for that. The methods disagree on the spin of ScI: the triplet is lower in PBE0-D3(BJ) and r²SCAN-D4 and ωB97M(2). Every value is for the singlet. The DFT code warned of Sc in CCSD(T) (reference not lowest), so that method's value is less sure.", "ωB97M-V": 277.6, "PBE0-D3(BJ)": 304.2, "r²SCAN-D4": 329.6, "ωB97M(2)": 277.6, "CCSD(T)": 286.1}], "agreement": {"margin": 4.0, "all methods": {"on_each_member's_sign": {"agree": 2, "disagree": 0}, "on_each_pair's_order": {"agree": 1, "disagree": 0}}, "PBE0-D3(BJ) against ωB97M-V": {"on_each_member's_sign": {"agree": 2, "disagree": 0}, "on_each_pair's_order": {"agree": 1, "disagree": 0}, "mean_difference": 22.1, "mean_absolute_difference_as_percent_of_the_mean_size": 7.1, "mean_absolute_difference_in_changes_between_members_as_percent_of_their_mean_size": 13.4}, "r²SCAN-D4 against ωB97M-V": {"on_each_member's_sign": {"agree": 2, "disagree": 0}, "on_each_pair's_order": {"agree": 1, "disagree": 0}, "mean_difference": 33.6, "mean_absolute_difference_as_percent_of_the_mean_size": 10.8, "mean_absolute_difference_in_changes_between_members_as_percent_of_their_mean_size": 54.8}, "ωB97M(2) against ωB97M-V": {"on_each_member's_sign": {"agree": 2, "disagree": 0}, "on_each_pair's_order": {"agree": 1, "disagree": 0}, "mean_difference": 10.5, "mean_absolute_difference_as_percent_of_the_mean_size": 3.4, "mean_absolute_difference_in_changes_between_members_as_percent_of_their_mean_size": 31.5}, "CCSD(T) against ωB97M-V": {"on_each_member's_sign": {"agree": 2, "disagree": 0}, "on_each_pair's_order": {"agree": 1, "disagree": 0}, "mean_difference": 12.9, "mean_absolute_difference_as_percent_of_the_mean_size": 4.2, "mean_absolute_difference_in_changes_between_members_as_percent_of_their_mean_size": 13.3}}}, {"quantity": "the length of the bond that breaks, in Å", "methods_and_checks": ["Relaxed in PBE0-D3(BJ), in the DFT code. On 33 measured gas-phase bond lengths, PBE0-D3(BJ) is off by a mean of 0.009 Å (0.5%), and passes the marks that were set beforehand."], "members": [{"member": "ScI2", "PBE0-D3(BJ)": 2.669}, {"member": "ScI", "PBE0-D3(BJ)": 2.637}]}]}